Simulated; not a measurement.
{"formula": "MgCdNp2O8", "space_group": "Cmmm", "property": "magnetic ground state among collinear orders", "method": {"name": "r²SCAN+U (U = 1 eV on Np)", "program": "dft", "known_error": "Our tests don't give its error for the magnetic order of a compound of Np or Pu, and it can choose the wrong order, or give one to a crystal that really has none."}, "notes": ["The moments are spins alone, and a site's is that within a sphere whose radius is about 0.4 of its atom's shortest bond.", "A label such as O3 counts that element's sites, in the structure's order.", "The values with spin–orbit coupling rest on a further run, with no atom moved and the spins started along c. All the others leave it out. A small change in an actinide's spin doesn't show that the coupling matters little.", "The moments on neptunium are the spins alone, without the orbital moment, which opposes the spin and is usually as large or larger. The real moments on neptunium, and their order, may be quite different, or they may vanish.", "With spin–orbit coupling a gap in r²SCAN+U is usually too narrow, so it needn't be nearer the real one than the gap without."], "caution": "Some of these results are doubtful; see the notes after them.", "values": {"magnetic_order": "antiferromagnetic", "kind_of_order_is_decided_in_this_method": true, "net_moment_μB_per_formula_unit": 0.0, "site_moments_μB": {"Np": [0.96, -0.96], "O3": [0.05, -0.05]}, "with_spin_orbit": {"sizes_of_spin_moments_μB": {"Np": 0.88}}, "without_it_on_the_same_k_points": {"sizes_of_spin_moments_μB": {"Np": 0.96}}, "list_of_orders": [{"order": "spins opposed in all of the Np–Np pairs at 3.42 Å, all at 3.54 Å, half at 4.77 Å, all at 6.62 Å and none at 6.86 Å", "energy_meV_per_magnetic_atom": -6.4}, {"order": "the ground state's order (spins opposed in all of the Np–Np pairs at 3.42 Å, all at 3.54 Å, half at 4.77 Å, all at 6.62 Å and all at 6.86 Å)", "energy_meV_per_magnetic_atom": -6.3}, {"order": "spins opposed in all of the Np–Np pairs at 3.42 Å, all at 3.54 Å, none at 4.77 Å, none at 6.62 Å and none at 6.86 Å", "energy_meV_per_magnetic_atom": -5.8}, {"order": "spins opposed in all of the Np–Np pairs at 3.42 Å, all at 3.54 Å, half at 4.77 Å, none at 6.62 Å and all at 6.86 Å", "energy_meV_per_magnetic_atom": -5.7}, {"order": "parallel spins", "energy_meV_per_magnetic_atom": 0}]}, "structure": {"cell": {"a": 6.624, "b": 6.864, "c": 6.955}, "sites": [["Mg", "2a", 0, 0, 0], ["Cd", "2d", 0, 0, 0.5], ["Np", "4l", 0, 0.5, 0.2456], ["O", "4i", 0, 0.3087, 0], ["O", "4j", 0, 0.3177, 0.5], ["O", "8o", 0.2105, 0, 0.2347]], "relaxed_in": "r²SCAN+U (U = 1 eV on Np)", "starting_structure": "a calculated one from the Alexandria database"}, "ground_state": {"method": "r²SCAN+U", "program": "dft", "energy_above_hull_meV_per_atom": 8}, "notes_on_the_results": {"notes": ["By their coarse meshes of k-points, the list's energies can be several meV off.", "Spins are opposed in all of the Np–Np pairs at 3.42 Å and in all at 3.54 Å. The spins form alternating (112) layers, 2.8 Å apart.", "This is the lowest state found from 15 collinear starts. The list's distances and energies, per Np, are from rougher runs with fewer k-points, on the structure relaxed from parallel spins. With the full k-points, and relaxed only where that promised a gain, this state lies 6.3 meV per Np below parallel spins. Relaxing this order promised next to no gain, so its structure is the one to which the parallel start relaxed. The list leaves out further states, from −5.5 up.", "The electrons with a U may settle in several states, and this is the lowest that a search found in this cell."]}}